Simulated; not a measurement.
{"formula": "K3AlAs2", "space_group": "P-1", "property": "point defect", "of": {"defect": "Ba on K's site", "site": ["K", "2i", 0.4643, 0.4178, 0.3086]}, "method": {"name": "HSE06 supercell at one k-point, with the atoms held where r²SCAN+rVV10 left them after a search in PBEsol, and corrected for its size", "program": "VASP 6.6.1, with our DFT code for the band gap and the permittivities, and pydefect 0.10.1 for the correction"}, "notes": ["Only the nearest neighbours are listed, so longer bonds may be left out."], "caution": "Some of these results are doubtful; see the notes after them.", "structure": {"cell": {"a": 8.983, "b": 12.05, "c": 15.443, "alpha": 96.96, "beta": 106.77, "gamma": 108}, "sites": [["K", "2i", 0.0122, 0.2611, 0.317], ["K", "2i", 0.0182, 0.101, 0.6941], ["K", "2i", 0.0698, 0.3923, 0.5897], ["K", "2i", 0.1531, 0.5812, 0.9757], ["K", "2i", 0.1701, 0.0747, 0.1562], ["K", "2i", 0.2157, 0.5809, 0.257], ["K", "2i", 0.3061, 0.8743, 0.9796], ["K", "2i", 0.3323, 0.7443, 0.6179], ["K", "2i", 0.3847, 0.3994, 0.8519], ["K", "2i", 0.3994, 0.8793, 0.4155], ["K", "2i", 0.4198, 0.0698, 0.7543], ["K", "2i", 0.4643, 0.4178, 0.3086], ["Al", "2i", 0.0867, 0.2318, 0.9468], ["Al", "2i", 0.1683, 0.1109, 0.5098], ["Al", "2i", 0.4173, 0.3559, 0.5088], ["Al", "2i", 0.4287, 0.2815, 0.0771], ["As", "2i", 0.1337, 0.9061, 0.54], ["As", "2i", 0.172, 0.7942, 0.1586], ["As", "2i", 0.2269, 0.373, 0.0948], ["As", "2i", 0.2775, 0.1284, 0.9315], ["As", "2i", 0.2852, 0.5112, 0.4614], ["As", "2i", 0.3023, 0.6635, 0.8147], ["As", "2i", 0.3071, 0.1582, 0.3916], ["As", "2i", 0.3661, 0.2797, 0.646]], "relaxed_in": "r²SCAN+rVV10", "starting_structure": "a measured one from the Crystallography Open Database"}, "values": {"host_band_gap_eV": 1.16, "stable_charges": [1, 0], "further_charges_may_be_stable": true, "transition_levels": [{"charges": "+1/0", "above_valence_band_eV": null, "below_conduction_band_eV": null}]}, "ground_state": {"method": "r²SCAN+rVV10", "program": "our DFT code", "energy_above_hull_meV_per_atom": 0, "magnetic_order": "none"}, "notes_on_the_results": {"notes": ["Charges from +1 to −1 were calculated, in a supercell of 96 atoms whose images lie 12.6 Å apart. There, at one mean-value k-point, away from Γ, VASP relaxed 14 defect structures with PBEsol, and then, with r²SCAN+rVV10, the best at each charge that the defect held. A relaxation stops, often at its first step in the second functional, once it is predicted to gain under 4 meV more in the first or 8 meV in the second, and that gain is counted. One that runs out of steps may have up to 50 meV left. The size correction (after Kumagai and Oba) uses a static permittivity of 9.0 to 13.5 by axis. Of three sites it is on the one that is lowest at a charge of +1, by 0.22 and 0.49 eV in PBEsol. Its other charges were started only there, and on another site its levels may differ. Of the twelve sites that K has, only three were calculated.", "VASP then ran HSE06 on two of the defect's structures and on the perfect cell, with the atoms held. Those are the states that were stable in r²SCAN or might become so, and the hybrid hasn't tested any other charge. The valence-band top is the perfect cell's highest level, moved by r²SCAN's step from its k-point to the true top, and the gap of 1.2 eV is HSE06's by our DFT code.", "As the Fermi level rises through the gap, the defect's charge goes from +1 to 0. (+1/0) isn't settled: at a charge of 0, the search for a trapped electron found only one that has at most a quarter of its orbital on any one atom, and whose depth this method can't give. Such a carrier can still be a small polaron that one atom shares with its neighbours. By r²SCAN or r²SCAN+rVV10, with the self-interaction taken out, most that we examined had over two thirds of their orbital on seven atoms. Whatever that state's energy, the charges +1 and −1 cross 1.14 eV above the valence-band top and 0.01 eV below the conduction-band bottom, so the donor level is at least that deep. It isn't known whether the defect can turn negative.", "Counting from the valence-band top, the study from r²SCAN+rVV10's energies, in the same gap, has (+1/−1) unsettled at 1.10 eV. Not all of that study's levels are settled.", "At a charge of +1, it has 6 As at 3.26 to 3.53 Å, 3 Al at 3.34 to 3.65 Å and 4 K at 3.36 to 3.94 Å, where K had 4 K at 3.16 to 3.83 Å, 6 As at 3.25 to 3.56 Å and 3 Al at 3.34 to 3.63 Å.", "At a charge of −1 the extra electrons spread widely from each of the search's usual starting structures that settled in PBEsol, whose conduction band lies too low. So four distorted starting structures were relaxed again at a k-point where that band lies 0.38 eV higher. The lowest structure that kept those electrons localised was relaxed in r²SCAN+rVV10 at the usual k-point, and kept them there too.", "Another form of this crystal is 3 meV per atom lower, so this one may be unstable to a distortion that this supercell can't hold.", "The remaining notes are on the crystal's structure and ground state.", "At its size, the gap in r²SCAN+rVV10 is typically 20 to 40% too narrow, by our tests, and can be under half the real one."], "on_the_method": {"known_error": "Twenty donors' levels were 0.13 eV from measured ones on average, but the eight deeper than 0.1 eV were 0.3 off and the worst 1.2."}}, "run_times": {"this_property": ["Our DFT code, r²SCAN single point, 2 runs (48 atoms): 19 s (8 k-points) and 29 s (30 k-points) on 16 vCPUs.", "Our DFT code, r²SCAN single point with band energies, 3 runs (48 atoms, 18 k-points): from 20 s (bands at 7 k-points) to 2.4 min (bands at 94 k-points) on 16 vCPUs, summing to 3.6 min.", "Our DFT code, HSE06 single point (48 atoms, 4 k-points): 14 min on 32 vCPUs (Intel Xeon).", "Our DFT code, r²SCAN DFPT Γ-point phonons, permittivity and Born charges with their ground state (48 atoms, 18 k-points, further k-points of its own for the field's response): 93 min on 16 vCPUs (Intel Xeon).", "pydefect, finite-size charge corrections, 21 runs: 2 to 5 s each on 4 vCPUs (AMD EPYC), summing to 60 s.", "Its runs, timed or not, include those on the perfect crystal, and the semilocal search for the defect's structures."]}}